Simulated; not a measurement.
{"formula": "CdZnSe2", "space_group": "P-4m2", "property": "effective masses", "method": {"name": "r²SCAN+rVV10 without spin–orbit coupling or phonons, as the bare bands' conductivity masses, averaged over each edge's carriers at 300 K", "program": "The DFT code and BoltzTraP2 26.3.1", "known_error": "In our tests against HSE06 with spin–orbit coupling, r²SCAN's mean masses were 8% off for the electrons of 12 semiconductors and 13% off for the holes of nine, which were mostly too light."}, "notes": ["A carrier's mass is the harmonic mean over directions.", "The distance to the next band is the least at one k-point, among the states within 0.1 eV of the edge.", "Spin–orbit coupling splits a degenerate valence top, and can make the holes' density-of-states mass lighter.", "The remaining notes are on the crystal's structure and ground state.", "The gap in r²SCAN+rVV10 is typically 20 to 30% too narrow, by our tests."], "values": {"electron_mass_mₑ": 0.12, "electron_masses_by_direction_mₑ": {"in the ab plane": 0.11, "along c": 0.12}, "electron_density_of_states_mass_mₑ": 0.11, "effective_density_of_conduction_states_at_300_K_per_cm3": 9.4e+17, "conduction_bottom_at": "Γ", "distance_to_the_next_conduction_band_eV": 2.04, "hole_mass_mₑ": 0.62, "hole_masses_by_direction_mₑ": {"in the ab plane": 0.57, "along c": 0.73}, "hole_density_of_states_mass_mₑ": 1.3, "effective_density_of_valence_states_at_300_K_per_cm3": 3.7e+19, "valence_top_at": "Γ", "distance_to_the_next_valence_band_eV": 0.0}, "structure": {"cell": {"a": 4.125, "c": 5.937}, "sites": [["Cd", "1a", 0, 0, 0], ["Zn", "1c", 0.5, 0.5, 0.5], ["Se", "2g", 0, 0.5, 0.2739]], "relaxed_in": "r²SCAN+rVV10", "starting_structure": "a calculated one from the Materials Project"}, "ground_state": {"method": "r²SCAN+rVV10", "program": "dft", "energy_above_hull_meV_per_atom": 14, "magnetic_order": "none"}, "notes_on_the_results": {"notes": ["Two bands meet at the valence top.", "The remaining notes are on the crystal's structure and ground state.", "Another structure of this formula, one built by analogy in space group I-42d, lies 10 meV per atom below the crystal."]}, "run_times": {"this_property": ["r²SCAN+rVV10 single point with band energies, 6 runs (4 atoms, 96 k-points): from 20 s (bands at 60 k-points) to 36 s (bands at 320 k-points) on 4 vCPUs, summing to 2.9 min.", "BoltzTraP2, band interpolation and Boltzmann transport (4 atoms, 4 bands, 695 irreducible k-points): 26 s on 4 vCPUs (Intel Xeon).", "Together these used 13 vCPU-minutes."]}}